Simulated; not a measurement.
{"formula": "K4Sc3PaS8", "space_group": "R-3m", "property": "magnetic ground state among collinear orders", "method": {"name": "r²SCAN", "program": "dft", "known_error": "On compounds of Ce, Yb and the actinides in our tests, it told rightly whether a magnet has a net moment or is an antiferromagnet in 29 of 41, and gave moments to 30 of 43 that have no magnetic order. Its competing phases and elements may have used any of our builds. Put on one zero, their energies agreed within 0.13 meV per atom in nine of ten, but about one magnetic run in fifty ended in another state."}, "notes": ["The moments are spins alone, and a site's is that within a sphere whose radius is about 0.4 of its atom's shortest bond.", "The values with spin–orbit coupling rest on a further run, with no atom moved and the spins started along c. All the others leave it out.", "The polarisation is averaged over about 0.1 eV.", "Few compounds of Pa have been made, so a missing competing phase is likelier than usual.", "A partly filled 5f shell has several states in r²SCAN, and a calculation can end in one that is up to 0.1 eV per atom above the lowest, with another gap and another ranking of the magnetic orders.", "The moments on protactinium are the spins alone, without the orbital moment, which opposes the spin and is usually as large or larger. The real moments on protactinium, and their order, may be quite different, or they may vanish.", "r²SCAN can give a metal moments that are too large, or that the real one lacks, and can choose the wrong order."], "caution": "Some of these results are doubtful; see the notes after them.", "values": {"magnetic_order": "ferromagnetic", "kind_of_order_is_decided_in_this_method": false, "net_moment_μB_per_formula_unit": 1.72, "magnetisation_T": 0.052, "site_moments_μB": {"Sc": 0.09, "Pa": 1.0}, "spin_polarisation_at_fermi_level_percent": 69, "with_spin_orbit": {"sizes_of_spin_moments_μB": {"Pa": 0.9}, "net_spin_moment_μB_per_formula_unit": 1.66}, "without_it_on_the_same_k_points": {"sizes_of_spin_moments_μB": {"Pa": 1.0}, "net_spin_moment_μB_per_formula_unit": 1.75}, "list_of_orders_from_another_structure_or_filling": [{"order": "spins opposed in 2/3 of the Pa–Pa pairs at 7.77 Å and 1/3 at 8.59 Å", "energy_meV_per_magnetic_atom": -89}, {"order": "spins opposed in 2/3 of the Pa–Pa pairs at 7.77 Å and 2/3 at 8.59 Å", "energy_meV_per_magnetic_atom": -83}, {"order": "parallel spins", "energy_meV_per_magnetic_atom": 0}, {"order": "spins opposed in none of the Pa–Pa pairs at 7.77 Å and all at 8.59 Å", "energy_meV_per_magnetic_atom": 1.7}]}, "structure": {"cell": {"a": 7.789, "c": 21.895}, "sites": [["K", "3a", 0, 0, 0], ["K", "9e", 0.5, 0, 0], ["Sc", "9d", 0.5, 0, 0.5], ["Pa", "3b", 0, 0, 0.5], ["S", "6c", 0, 0, 0.2307], ["S", "18h", 0.1613, 0.8387, 0.1002]], "relaxed_in": "r²SCAN", "starting_structure": "a calculated one from the Alexandria database"}, "ground_state": {"method": "r²SCAN", "program": "dft", "energy_above_hull_meV_per_atom": 31}, "notes_on_the_results": {"notes": ["By their coarse meshes of k-points, the list's energies can be several meV off.", "The magnetic order is undecided, since an order that lay near or below parallel spins in rougher runs has no final run on this structure. The values are for the lowest that has one.", "This is the lowest state found from seven collinear starts. The list's distances and energies, per Pa, are from rougher runs with fewer k-points, on the structure to which parallel spins first relaxed. With the two compared states relaxed and with the full k-points, the best other state lies 8.3 meV per Pa higher. The list leaves out the state without moments, which lies at +299.", "Parallel spins gain 96 meV per Pa on leaving the crystal's symmetry, under which the electrons share a degenerate level's orbitals equally. That comes from filling some of those orbitals rather than others, together with the distortion, and mostly from the filling if the atoms hardly move.", "Spin–orbit coupling, which the search of orders leaves out, splits an f shell's levels by itself, so the real crystal may gain nothing by distorting.", "Another order, which lay 1.7 meV per Pa above parallel spins in the rougher runs, has no final run on this state's structure. So their lead may be smaller.", "The list is from before parallel spins gained 96 meV per Pa, so its differences hold much of that gain, and aren't couplings of the spins.", "The ground state's Fermi level lies about 0.5 eV above a gap of about 2.2 eV, with 2 electrons between them for every 16 atoms. It isn't a half-metal: the minority spin has a gap of 2.53 eV, but the Fermi level lies 0.14 eV above it. r²SCAN puts the filled 5f levels of protactinium too high and the empty ones too low, which can close a gap, and then makes its magnetic order and spin polarisation unreliable."]}}